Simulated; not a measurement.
{"formula": "Hf3Zr3Pt4", "space_group": "Pm", "property": "plasma frequency and Fermi velocity", "method": {"name": "r²SCAN", "program": "The DFT code and BoltzTraP2 26.3.1", "known_error": "In our tests on 28 metals, its plasma frequencies missed the measured ones by 13% in the median and were mostly too high, most of all in the magnets Fe and FeSn, at 1.7 and 2.6 times the measured."}, "notes": ["BoltzTraP2 interpolated the bands from 2093 irreducible k-points. The sums over the Fermi surface are at 300 K, without spin–orbit coupling. The plasma frequency is Drude's, unscreened. All electrons are taken to have one mean free path λ, which isn't calculated. Correlations that make electrons heavier are left out."], "caution": "The crystal's structure or ground state is in some doubt; see the notes after the results.", "values": {"plasma_frequency_eV": 2.88, "rms_fermi_velocity_1e5_m_per_s": 2.58, "resistivity_times_mean_free_path_1e-16_ohm_m2": 16.8, "lowest_plasma_frequency_eV": 2.67, "highest_plasma_frequency_eV": 2.99, "resistivity_times_mean_free_path_along_best_axis_1e-16_ohm_m2": 15.3, "resistivity_times_mean_free_path_along_worst_axis_1e-16_ohm_m2": 19.7}, "structure": {"cell": {"a": 6.584, "b": 4.192, "c": 7.242, "beta": 91.22}, "sites": [["Hf", "1a", 0, 0, 0], ["Hf", "1a", 0.494, 0, 0.5001], ["Hf", "1b", 0.6686, 0.5, 0.1696], ["Zr", "1b", 0.1656, 0.5, 0.3266], ["Zr", "1b", 0.3254, 0.5, 0.8269], ["Zr", "1b", 0.8239, 0.5, 0.6692], ["Pt", "1a", 0.1256, 0, 0.6418], ["Pt", "1a", 0.3743, 0, 0.1432], ["Pt", "1a", 0.6297, 0, 0.8574], ["Pt", "1a", 0.8589, 0, 0.3524]], "relaxed_in": "r²SCAN", "starting_structure": "a calculated one from the Alexandria database"}, "ground_state": {"method": "r²SCAN", "program": "dft", "energy_above_hull_meV_per_atom": 101, "magnetic_order": "none"}, "notes_on_the_results": {"notes": ["The plasma frequency is 2.99 eV along b, 2.96 normal to the ab plane and 2.67 along a, with a root mean square of 2.88. On their own k-mesh, these sums have 0.95 states per eV and atom at the Fermi level.", "The resistivity times λ is 15.3 × 10⁻¹⁶ Ω m² along b, 15.9 along c and 19.7 along a, with a harmonic mean of 16.8.", "The remaining notes are on the crystal's structure and ground state.", "Started from a learned potential's guess instead, DFT relaxes the crystal into another form, with space group Pm and 19.66 Å³ per atom, which is 32 meV per atom lower, and which the energy above the hull doesn't count."]}, "run_times": {"this_property": ["r²SCAN single point with band energies, 8 runs (10 atoms, 216 k-points): from 33 s (bands at 117 k-points) to 83 s (bands at 1,046 k-points) on 16 vCPUs, summing to 7.1 min.", "BoltzTraP2, band interpolation and Boltzmann transport, 4 runs (10 atoms, 10 bands): from 2 s (117 irreducible k-points) to 17 s (2,093 irreducible k-points) on 4 vCPUs (AMD EPYC), summing to 26 s.", "Together these used 1.9 vCPU-hours."]}}